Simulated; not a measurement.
{"formula": "GdPt3", "space_group": "Pm-3m", "property": "electric field gradients and quadrupole couplings", "method": {"name": "r²SCAN", "program": "dft", "known_error": "These runs use the DFT code's usual PAW data, as the ground state did."}, "notes": ["The gradients are for atoms at rest. Vzz is the tensor's principal value of largest size.", "Spin–orbit coupling is left out, which can move the gradients at and beside Gd and Pt. In our tests it moved some heavy elements' by next to nothing, and Bi's in Bi₂Se₃ by over half.", "We haven't compared a gradient at Pt with measurement, so the known error doesn't cover it.", "The gradients are those of the magnetic state, whose order, uneven filling of the orbitals or slight distortion can give a site a gradient or an asymmetry that the structure's symmetry forbids. Where it makes a site's atoms differ, the largest is given.", "The remaining notes are on the crystal's structure and ground state.", "A non-collinear magnetic order, of which none was calculated, may be lower.", "r²SCAN can choose the wrong magnetic order in a metal."], "structure": {"cell": {"a": 4.119}, "sites": [["Gd", "1a", 0, 0, 0], ["Pt", "3c", 0, 0.5, 0.5]], "relaxed_in": "r²SCAN", "starting_structure": "a measured one from the Crystallography Open Database"}, "values": {"sites": {"Gd": {"Vzz_1e21_V_per_m2": 0.0}, "Pt": {"Vzz_1e21_V_per_m2": -10.8, "asymmetry": 0.0, "Vzz_axis": "along ⟨100⟩"}}}, "ground_state": {"method": "r²SCAN", "program": "dft", "energy_above_hull_meV_per_atom": 0, "magnetic_order": "antiferromagnetic"}, "notes_on_the_results": {"notes": ["Among the atoms of Pt, Vzz lies along 3 different directions.", "By Löwdin's projections in the DFT code, Pt's d orbitals hold 9.00 electrons, and dxy + dx²−y² − (dxz + dyz)/2 − dz² is +0.06, with z along the axis of Vzz. These counts move charge from anions to cations, so they compare only between sites with like neighbours, and to about 0.03 electron. A positive imbalance makes Vzz more positive, but uneven p orbitals, which aren't counted, often outweigh it.", "The gradient at Pt is what is left of large parts that cancel."]}, "run_times": {"this_property": ["r²SCAN single point with electric field gradients (8 atoms, 14×14×14 k-mesh, spin-polarised): 78 s on 4 vCPUs (Intel Xeon).", "r²SCAN single point with electric field gradients on a coarser k-mesh as a check (8 atoms, 11×11×11 k-mesh, spin-polarised): 2.0 min on 4 vCPUs (Intel Xeon).", "r²SCAN single point (8 atoms, 12×12×12 k-mesh, spin-polarised): 40 s on 16 vCPUs (AMD EPYC).", "Together these used 24 vCPU-minutes."]}}